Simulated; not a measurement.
{"formula": "Y2Ir4AlSn3", "space_group": "P-4m2", "property": "optical response and colour of a metal", "method": {"name": "r²SCAN", "program": "dft", "known_error": "In our tests on 21 metals, its reflectance near 633 nm missed the measured one by 4 percentage points in the median, but by 19 to 28 in copper, TiN and AuAl₂, and in an earlier test by 38 in VN."}, "notes": ["The spectrum is that of independent particles, without local fields or spin–orbit coupling. The free electrons' damping isn't calculated, but taken as 0.1 eV. The transitions between bands are smeared by 0.1 eV, and their lifetimes, which would smooth peaks and dips, are left out.", "A reflectance is a flat surface's at normal incidence, and the colour is that of its mirror reflection in daylight. They and ε are means over polarisations. The film is free-standing and has that mean ε, and the sunlight is AM1.5G. The sphere is far smaller than the wavelength, and a value for a range is a mean over photon energy.", "The lowest plasmon is taken as the first energy at which ε₁ rises through zero with an ε₂ under 2, or under 5 if that zero is sharp. The strongest peak of energy loss can lie far higher. Over 8 eV ε₁ often grazes zero, so the plasmon can be many eV wide, and another zero could have counted. Its energy hasn't been tested against measurement."], "values": {"unscreened_plasma_energy_of_free_electrons_eV": 3.75, "least_unscreened_plasma_energy_over_polarisations_eV": 2.85, "polarisation_of_plasmon_and_onset": "across c", "lowest_plasmon_eV": 16.5, "interband_onset_eV": null, "reflectance_percent": {"450 nm": 46, "550 nm": 48, "633 nm": 50, "650 nm": 51}, "permittivity_at_633_nm": {"ε1": 0.51, "ε2": 16}, "interband_ε2": {"0.5 eV": 60, "0.75 eV": 41, "1 eV": 26, "1.25 eV": 22, "1.5 eV": 18, "2 eV": 15, "3 eV": 12, "5 eV": 8.2}, "colour_CIELAB": {"L*": 75, "a*": -2, "b*": 2, "C*": 3}, "sunlight_absorbed_by_an_opaque_piece_percent": 44, "daylight_through_a_10_nm_film_percent": 28, "width_of_hyperbolic_range_eV": 0.0, "absorption_of_a_small_sphere_in_water_um2_per_um3": {"400 to 700 nm": 18, "700 to 1350 nm": 6.5}, "mean_interband_ε2_from_800_to_2500_nm": 31}, "structure": {"cell": {"a": 4.286, "c": 11.014}, "sites": [["Y", "2g", 0, 0.5, 0.2503], ["Ir", "1a", 0, 0, 0], ["Ir", "1b", 0.5, 0.5, 0], ["Ir", "2g", 0, 0.5, 0.6326], ["Al", "1c", 0.5, 0.5, 0.5], ["Sn", "1d", 0, 0, 0.5], ["Sn", "2g", 0, 0.5, 0.8656]], "relaxed_in": "r²SCAN", "starting_structure": "a guess, made by putting other elements into a known structure and scaling its cell"}, "ground_state": {"method": "r²SCAN", "program": "dft", "energy_above_hull_meV_per_atom": 161, "magnetic_order": "none"}, "notes_on_the_results": {"notes": ["The free electrons' plasma energy is 3.75 eV (4.1 across c and 2.9 along c). The plasmon is given for light polarised across c, where the crystal conducts best. That polarisation's ε₁ first rises through zero at 1.10 eV, but with an ε₂ of 15 that is too damped to count as a plasmon. The lowest zero that is sharp, or has little loss, is the plasmon at 16.50 eV.", "For light polarised across c, the ε₂ of the transitions between bands is already over 1 at 0.3 eV, the lowest energy that is looked at, so no onset is given. A clear window, in which it stays under 1 just above the plasmon, is looked for only where the plasmon lies under 5 eV.", "At 633 nm, by axis, ε is 2.6 + 17i across c and −3.6 + 12i along c. Depending on the polarisation, it reflects 49% across c and 52% along c, a contrast of 3 points.", "The absorption of a small sphere of it in water has no strong, clear peak between 0.5 and 5 eV, but rises to 54 μm² per μm³ by 5 eV. The sphere's plasmon needs ε₁ near −3.5 and a small ε₂.", "From 1.11 eV to 2.10 eV, ε₁ is negative for one polarisation and positive for another, and that is the widest of several such stretches. But to count as hyperbolic it has to be larger in size than ε₂ in both, and no such range is 0.05 eV wide. Within that stretch it comes nearest at 1.24 eV, where ε is 5.6 + 20i across c and −19 + 30i along c."]}, "run_times": {"this_property": ["r²SCAN single point with independent-particle optics (10 atoms, 294 k-points, 147-point k-mesh for the optics, 160 bands, k·p interpolation between the k-points): 86 s on 4 vCPUs (AMD EPYC)."]}}